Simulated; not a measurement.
{"material": "amorphous La₀.₈Si₀.₂O₀.₉₇N₀.₄₂ on monolayer MoS₂", "family": "amorphous insulators on monolayer channels", "design": {"channel": "MoS2", "host": "La", "guest": "Si", "share": 0.2, "nitrogen": 0.3}, "what": "one periodic stack of amorphous La₀.₈Si₀.₂O₀.₉₇N₀.₄₂ and monolayer MoS₂, with two interfaces", "formula": "La36Mo12H8N20O46S24Si9", "method": "A stack is periodic, with one perfect trigonal prismatic sheet of 12 formula units between the two faces of a film of the insulator. The film was melted and quenched alone by the learned potential PET-MAD, with every mass set to 25 u, and four hydrogens on each face, which extra anions balance (two H₂O in an oxide). Restraints kept it within 21 Å, the anions apart, and each hydrogen on an anion near its face. That potential, with D3's dispersion, laid the sheet on the film and set the stack's height. Then r²SCAN+rVV10 relaxed its atoms for up to about eight steps at Γ, and r²SCAN at one other k-point lined up the sheet and the film's middle by the potentials at their atoms. The insulator's edges are medians over 6 cells of the glass alone, which PET-MAD quenched and r²SCAN relaxed. They are from PBE0 with 1/ε∞ of exact exchange, in one snapshot of PET-MAD's zero-point and 300 K vibrations. The sheet is cut from the 2H crystal, as r²SCAN+rVV10 relaxes that. Its edges are the free sheet's in HSE06, each moved as spin–orbit coupling moves r²SCAN's. The code is our DFT code, but for the crystal, the spin–orbit shifts and the glass's ε∞, which are VASP's.", "check_against_measurements": {"summary": "This method failed its check, against 20 barriers for holes by photoemission on MoS₂ and WS₂ of one or more layers. A change of insulator was 1.31 eV off (root mean square), where 0.5 was allowed and predicting no change gives 1.28. The values were 1.0 eV off, and the worst, one each of TiO₂ and ZnO, 2.5 eV. Three changes of channel on silica were 0.95 eV off, against 0.57. Six conduction edges by internal photoemission were from 0.4 eV too low to 1.4 eV too high. These figures are from before hydrogen was tethered to the anions in the melt. The channel's gap, which the barrier for electrons subtracts, is unchecked, as are the density, the permittivity and the bonds.", "properties": {}}, "caveats": ["The barriers rest on the dipoles of the film's faces, which the potential and the assumed amount of hydrogen set, and the standard errors leave that out. The potential feels no long-range field, and nothing keeps a film unpolarised. So a stack's barriers are for the film's middle, between faces whose own can differ by 2 eV. An insulator that is grown on a sheet may meet it quite differently, and its screening of the sheet's gap isn't included.", "A stack has a gap if r²SCAN gives it over 0.3 eV at its one k-point. The others are averaged in, and the mean is unsound if they are the majority.", "By our own rule, a cell is partly crystallised if its cations' strongest Bragg peak is over half a perfect crystal's. Glassy ones have 0.15 to 0.4 of it, and some lie between.", "The hybrid's gaps of these glasses can miss those of real films by about 2 eV either way. Silica's is 9.9 eV against a measured 8.9 (Afanas'ev and Stesmans, 2000).", "The quick quench leaves defects in some films, such as molecules of water, or silicon with under four anions."], "this_stack": {"electron_barrier_ev": 2.374, "hole_barrier_ev": -0.746, "r2scan_gap_at_one_k_point_ev": 0.569}, "mean_of_all_stacks": {"electron_barrier_ev": null, "hole_barrier_ev": null, "percent_with_a_gap": 6.667}, "partly_crystallised": false, "strongest_bragg_peak_of_the_cations": 0.166, "closest_pair_across_without_hydrogen": {"atoms": "S–O", "angstrom": 2.76}, "hydrogens_on_no_anion": 0, "oxygens_with_two_or_more_hydrogens": 0, "silicons_with_under_four_anions": 1, "quench_ps": 15.0, "structure_from_learned_potential": {"lattice_angstrom": [[11.0, 0.0, 0.0], [-5.5, 9.526, 0.0], [0.0, 0.0, 25.82]], "sites_fractional": [["Mo", 0.1802, 0.6572, 0.0522], ["S", 0.8468, 0.3254, 0.9945], ["S", 0.8484, 0.3249, 0.1145], ["Mo", 0.3489, 0.9912, 0.0534], ["S", 0.0117, 0.6556, 0.9931], ["S", 0.0157, 0.6581, 0.1139], ["Mo", 0.1849, 0.1582, 0.0544], ["S", 0.8497, 0.8261, 0.9931], ["S", 0.8493, 0.8243, 0.1135], ["Mo", 0.3456, 0.4891, 0.0513], ["S", 0.0193, 0.1569, 0.9959], ["S", 0.017, 0.1594, 0.1144], ["Mo", 0.5148, 0.8244, 0.0523], ["S", 0.1787, 0.4896, 0.9913], ["S", 0.1825, 0.4941, 0.112], ["Mo", 0.5157, 0.3247, 0.0531], ["S", 0.1827, 0.9919, 0.9938], ["S", 0.1821, 0.9893, 0.1141], ["Mo", 0.6826, 0.658, 0.0528], ["S", 0.3483, 0.3225, 0.9924], ["S", 0.3503, 0.3271, 0.1127], ["Mo", 0.8492, 0.9911, 0.0543], ["S", 0.5154, 0.6574, 0.992], ["S", 0.5109, 0.6546, 0.1106], ["Mo", 0.6812, 0.1575, 0.0543], ["S", 0.3481, 0.8248, 0.9922], ["S", 0.3479, 0.8228, 0.1129], ["Mo", 0.8483, 0.4916, 0.0541], ["S", 0.516, 0.1576, 0.9932], ["S", 0.5142, 0.1579, 0.1142], ["Mo", 0.0151, 0.8236, 0.0534], ["S", 0.6833, 0.4914, 0.993], ["S", 0.6828, 0.4931, 0.1134], ["Mo", 0.0154, 0.3252, 0.0537], ["S", 0.684, 0.9935, 0.9936], ["S", 0.6799, 0.9888, 0.1138], ["O", 0.1222, 0.6905, 0.7908], ["Si", 0.4968, 0.9294, 0.7603], ["O", 0.6144, 0.4354, 0.6189], ["O", 0.5628, 0.8333, 0.8743], ["La", 0.9284, 0.7172, 0.6099], ["La", 0.6237, 0.6666, 0.3668], ["O", 0.7378, 0.7951, 0.7252], ["La", 0.6941, 0.113, 0.8522], ["Si", 0.6968, 0.062, 0.2526], ["N", 0.9047, 0.9925, 0.4893], ["O", 0.3302, 0.9857, 0.3362], ["N", 0.2253, 0.5741, 0.477], ["O", 0.6567, 0.7404, 0.2066], ["O", 0.2013, 0.6757, 0.2469], ["La", 0.0095, 0.331, 0.2413], ["La", 0.471, 0.2411, 0.7927], ["O", 0.9136, 0.4987, 0.2568], ["O", 0.8798, 0.5339, 0.4289], ["O", 0.6691, 0.4928, 0.3271], ["Si", 0.0581, 0.6389, 0.2798], ["O", 0.7568, 0.9446, 0.3981], ["La", 0.2763, 0.5577, 0.5987], ["O", 0.1397, 0.3342, 0.5632], ["N", 0.8438, 0.0785, 0.23], ["La", 0.2011, 0.7639, 0.7112], ["La", 0.0604, 0.877, 0.8117], ["La", 0.309, 0.4844, 0.7425], ["O", 0.6126, 0.9635, 0.5141], ["La", 0.2679, 0.3802, 0.4864], ["O", 0.9114, 0.2613, 0.7997], ["La", 0.6887, 0.7586, 0.519], ["N", 0.2885, 0.3154, 0.3916], ["Si", 0.5547, 0.55, 0.6079], ["O", 0.8792, 0.3189, 0.6534], ["N", 0.1588, 0.527, 0.6804], ["O", 0.5229, 0.4995, 0.7756], ["La", 0.1065, 0.2667, 0.8482], ["O", 0.1252, 0.9354, 0.598], ["O", 0.4169, 0.5851, 0.3114], ["La", 0.7967, 0.396, 0.3473], ["N", 0.4319, 0.9865, 0.8066], ["La", 0.6865, 0.7541, 0.8114], ["O", 0.6725, 0.0245, 0.6145], ["O", 0.44, 0.7633, 0.3989], ["O", 0.1209, 0.923, 0.7235], ["Si", 0.108, 0.2198, 0.3792], ["N", 0.0811, 0.2597, 0.3173], ["La", 0.5997, 0.8186, 0.6685], ["N", 0.4564, 0.5582, 0.6584], ["N", 0.2492, 0.421, 0.2225], ["O", 0.686, 0.3517, 0.7367], ["N", 0.7042, 0.7194, 0.6055], ["O", 0.4168, 0.1986, 0.7022], ["O", 0.1493, 0.8113, 0.8856], ["La", 0.6078, 0.2048, 0.6652], ["Si", 0.8151, 0.6233, 0.4571], ["La", 0.279, 0.9384, 0.2453], ["N", 0.8749, 0.6638, 0.5195], ["N", 0.2045, 0.1035, 0.2457], ["Si", 0.896, 0.9416, 0.4246], ["O", 0.7674, 0.7812, 0.3043], ["La", 0.3682, 0.1456, 0.4076], ["N", 0.2337, 0.9136, 0.45], ["La", 0.9692, 0.9993, 0.2867], ["La", 0.5673, 0.3471, 0.5297], ["N", 0.0416, 0.787, 0.2792], ["La", 0.6914, 0.5585, 0.7118], ["O", 0.9042, 0.1987, 0.8988], ["N", 0.8569, 0.7695, 0.4215], ["La", 0.2332, 0.5383, 0.3742], ["O", 0.4743, 0.9563, 0.6988], ["O", 0.4237, 0.7523, 0.76], ["La", 0.3405, 0.335, 0.287], ["O", 0.2425, 0.1371, 0.8499], ["La", 0.4178, 0.6722, 0.2292], ["N", 0.0469, 0.0391, 0.3877], ["La", 0.9112, 0.0949, 0.7415], ["La", 0.9971, 0.5117, 0.5059], ["La", 0.7662, 0.6206, 0.2459], ["O", 0.7252, 0.1825, 0.2965], ["La", 0.7915, 0.1391, 0.4549], ["La", 0.3662, 0.8119, 0.4772], ["La", 0.1229, 0.9813, 0.5117], ["O", 0.4222, 0.8226, 0.581], ["O", 0.6411, 0.5308, 0.4572], ["N", 0.0641, 0.5861, 0.3421], ["Si", 0.5514, 0.9841, 0.5702], ["O", 0.0359, 0.2826, 0.4221], ["O", 0.907, 0.9677, 0.8163], ["O", 0.2382, 0.499, 0.8308], ["O", 0.833, 0.2853, 0.5225], ["O", 0.5395, 0.4265, 0.2281], ["O", 0.6101, 0.1693, 0.4059], ["O", 0.3464, 0.2076, 0.4956], ["O", 0.6665, 0.9895, 0.767], ["O", 0.9739, 0.0837, 0.6566], ["O", 0.8351, 0.6604, 0.8004], ["O", 0.5158, 0.1112, 0.5712], ["O", 0.1584, 0.239, 0.7559], ["La", 0.8838, 0.466, 0.7911], ["La", 0.9185, 0.1807, 0.5901], ["La", 0.3011, 0.7346, 0.8505], ["O", 0.6741, 0.3005, 0.8398], ["N", 0.9391, 0.591, 0.6873], ["La", 0.0783, 0.8014, 0.3765], ["Si", 0.9954, 0.4891, 0.6577], ["N", 0.4742, 0.5087, 0.5486], ["N", 0.5292, 0.9352, 0.2557], ["O", 0.034, 0.5531, 0.5956], ["La", 0.1956, 0.104, 0.6694], ["La", 0.5328, 0.9682, 0.3496], ["H", 0.2582, 0.3799, 0.1883], ["H", 0.1914, 0.1325, 0.2093], ["H", 0.5091, 0.4036, 0.1927], ["H", 0.7124, 0.8422, 0.2089], ["H", 0.2629, 0.1099, 0.8829], ["H", 0.5733, 0.8145, 0.9101], ["H", 0.1496, 0.8408, 0.9207], ["H", 0.9017, 0.1692, 0.934]]}, "structure_after_r2scan": {"lattice_angstrom": [[11.0, 0.0, 0.0], [-5.5, 9.526, 0.0], [0.0, 0.0, 25.82]], "sites_fractional": [["Mo", 0.1972, 0.6455, 0.0525], ["S", 0.8644, 0.3134, 0.9942], ["S", 0.866, 0.3134, 0.1158], ["Mo", 0.3669, 0.9806, 0.0545], ["S", 0.0289, 0.645, 0.9932], ["S", 0.0335, 0.6469, 0.1148], ["Mo", 0.1997, 0.1467, 0.0555], ["S", 0.8656, 0.8139, 0.9939], ["S", 0.8662, 0.812, 0.1152], ["Mo", 0.3626, 0.4786, 0.0522], ["S", 0.0351, 0.1467, 0.9954], ["S", 0.0325, 0.1477, 0.116], ["Mo", 0.5319, 0.8126, 0.0537], ["S", 0.1954, 0.4778, 0.9915], ["S", 0.1981, 0.4815, 0.1131], ["Mo", 0.5327, 0.3134, 0.0543], ["S", 0.2001, 0.9819, 0.995], ["S", 0.1993, 0.9784, 0.1157], ["Mo", 0.6985, 0.6464, 0.0543], ["S", 0.3649, 0.3106, 0.9933], ["S", 0.3661, 0.3153, 0.1144], ["Mo", 0.8658, 0.9797, 0.0553], ["S", 0.5326, 0.6463, 0.9927], ["S", 0.5276, 0.6431, 0.1131], ["Mo", 0.6989, 0.1463, 0.0549], ["S", 0.3659, 0.8142, 0.993], ["S", 0.364, 0.8109, 0.1144], ["Mo", 0.8656, 0.48, 0.0548], ["S", 0.5334, 0.1469, 0.9938], ["S", 0.5322, 0.1469, 0.1156], ["Mo", 0.0324, 0.8129, 0.0541], ["S", 0.6993, 0.4798, 0.994], ["S", 0.6996, 0.4809, 0.1152], ["Mo", 0.0318, 0.3135, 0.054], ["S", 0.6995, 0.9803, 0.9946], ["S", 0.6974, 0.9781, 0.1152], ["O", 0.1189, 0.6945, 0.7911], ["Si", 0.4858, 0.9299, 0.7562], ["O", 0.6068, 0.443, 0.6135], ["O", 0.5638, 0.8294, 0.8728], ["La", 0.9085, 0.7169, 0.6135], ["La", 0.6225, 0.6774, 0.3705], ["O", 0.7267, 0.7738, 0.725], ["La", 0.6931, 0.1072, 0.8465], ["Si", 0.6976, 0.0746, 0.2507], ["N", 0.908, 0.0106, 0.491], ["O", 0.3326, 0.9952, 0.335], ["N", 0.2185, 0.5811, 0.471], ["O", 0.6787, 0.7759, 0.2011], ["O", 0.2008, 0.6844, 0.2454], ["La", 0.0068, 0.3462, 0.2443], ["La", 0.468, 0.2409, 0.7973], ["O", 0.9097, 0.5134, 0.2498], ["O", 0.8883, 0.556, 0.4284], ["O", 0.6686, 0.5037, 0.3261], ["Si", 0.0537, 0.6466, 0.2766], ["O", 0.7511, 0.954, 0.4013], ["La", 0.264, 0.5611, 0.5989], ["O", 0.0962, 0.3569, 0.5525], ["N", 0.8456, 0.0943, 0.2262], ["La", 0.1812, 0.7571, 0.7088], ["La", 0.0581, 0.8759, 0.8156], ["La", 0.2949, 0.479, 0.7417], ["O", 0.6127, 0.9744, 0.5175], ["La", 0.2586, 0.3787, 0.4869], ["O", 0.9057, 0.2539, 0.8007], ["La", 0.6757, 0.7622, 0.5176], ["N", 0.2821, 0.3215, 0.3914], ["Si", 0.5393, 0.552, 0.6045], ["O", 0.8627, 0.3172, 0.6471], ["N", 0.1401, 0.5177, 0.6815], ["O", 0.5141, 0.4915, 0.7792], ["La", 0.0951, 0.2596, 0.8483], ["O", 0.1173, 0.9292, 0.6014], ["O", 0.417, 0.5905, 0.3111], ["La", 0.7924, 0.4029, 0.35], ["N", 0.4403, 0.99, 0.8076], ["La", 0.6818, 0.7335, 0.8119], ["O", 0.6634, 0.0204, 0.6184], ["O", 0.4415, 0.7698, 0.3968], ["O", 0.1153, 0.9292, 0.7274], ["Si", 0.1028, 0.2257, 0.3779], ["N", 0.0845, 0.2637, 0.3143], ["La", 0.5889, 0.8099, 0.6705], ["N", 0.4437, 0.5513, 0.6582], ["N", 0.2406, 0.4279, 0.2167], ["O", 0.6823, 0.3403, 0.7418], ["N", 0.6879, 0.7226, 0.6029], ["O", 0.427, 0.2297, 0.7032], ["O", 0.1632, 0.8168, 0.8893], ["La", 0.6061, 0.1917, 0.6699], ["Si", 0.8182, 0.6377, 0.4594], ["La", 0.2797, 0.9455, 0.2473], ["N", 0.8826, 0.6829, 0.521], ["N", 0.2122, 0.1164, 0.2411], ["Si", 0.8942, 0.955, 0.4263], ["O", 0.7603, 0.7944, 0.3047], ["La", 0.3567, 0.146, 0.4093], ["N", 0.2266, 0.9104, 0.4485], ["La", 0.971, 0.0072, 0.2847], ["La", 0.5742, 0.3385, 0.5299], ["N", 0.0372, 0.7952, 0.2781], ["La", 0.6531, 0.5228, 0.7076], ["O", 0.8879, 0.1545, 0.9051], ["N", 0.855, 0.7829, 0.4235], ["La", 0.2271, 0.5456, 0.3747], ["O", 0.4377, 0.9487, 0.6973], ["O", 0.419, 0.7538, 0.7582], ["La", 0.3355, 0.3443, 0.2886], ["O", 0.2357, 0.1347, 0.8552], ["La", 0.4323, 0.681, 0.231], ["N", 0.0399, 0.0459, 0.3863], ["La", 0.9099, 0.0838, 0.7399], ["La", 0.9939, 0.516, 0.5085], ["La", 0.766, 0.6351, 0.2481], ["O", 0.7295, 0.1968, 0.2942], ["La", 0.7866, 0.1513, 0.4571], ["La", 0.3654, 0.8137, 0.4758], ["La", 0.1085, 0.9644, 0.5132], ["O", 0.4143, 0.82, 0.5814], ["O", 0.645, 0.5418, 0.4589], ["N", 0.0521, 0.5825, 0.3377], ["Si", 0.5429, 0.9825, 0.5734], ["O", 0.0226, 0.2877, 0.4168], ["O", 0.8985, 0.9631, 0.8153], ["O", 0.2249, 0.4956, 0.8311], ["O", 0.7819, 0.3065, 0.5162], ["O", 0.5244, 0.4827, 0.2237], ["O", 0.6112, 0.1781, 0.404], ["O", 0.3429, 0.2098, 0.4956], ["O", 0.6589, 0.0021, 0.7502], ["O", 0.9907, 0.104, 0.6537], ["O", 0.8392, 0.6591, 0.813], ["O", 0.5063, 0.1087, 0.5772], ["O", 0.1523, 0.2364, 0.76], ["La", 0.8825, 0.4696, 0.791], ["La", 0.9069, 0.1686, 0.5878], ["La", 0.3048, 0.7362, 0.8474], ["O", 0.6682, 0.2941, 0.8451], ["N", 0.9186, 0.5805, 0.6904], ["La", 0.067, 0.7992, 0.3776], ["Si", 0.9791, 0.4853, 0.6574], ["N", 0.4515, 0.5161, 0.5472], ["N", 0.5305, 0.9463, 0.254], ["O", 0.0262, 0.5673, 0.5984], ["La", 0.2038, 0.1037, 0.6696], ["La", 0.5364, 0.9782, 0.3497], ["H", 0.2771, 0.3834, 0.1907], ["H", 0.1868, 0.1582, 0.2101], ["H", 0.494, 0.4345, 0.1908], ["H", 0.7316, 0.8776, 0.2056], ["H", 0.2616, 0.1111, 0.8878], ["H", 0.5797, 0.8168, 0.9086], ["H", 0.184, 0.8708, 0.9204], ["H", 0.8769, 0.0686, 0.9189]]}, "definitions": "The barrier for holes is the channel's valence edge less the insulator's, and that for electrons is the insulator's conduction edge less the channel's. By our own rule, the glass's valence edge passes over one filled level for every 20 anions, which in oxides usually puts it 0.2 to 0.7 eV under the highest, and with nitrogen can put it further. Its conduction edge passes over up to as many empty levels that are spread over fewer than ten atoms.", "notes_on_the_results": {"why_null": "Most of this design's stacks have no gap, so charge can cross their interfaces and pin the line-up. The mean barriers are left null, as are those of each stack with no gap."}, "run_times": ["r²SCAN and HSE06 on the channel in our DFT code, 2 runs (3 to 12 atoms): 8 to 30 s each on 16 vCPUs (AMD EPYC, Intel Xeon).", "melt, quench and vibrations of the glass with PET-MAD, 6 runs (98 atoms): 1,778 to 2,466 s each on 4 vCPUs (AMD EPYC).", "r²SCAN relaxation of the glass in our DFT code, 6 runs (98 atoms): 191 to 949 s each on 16 vCPUs (AMD EPYC, Intel Xeon).", "levels of the glass in our DFT code, once with HSE06 and twice with dielectric-dependent PBE0, 6 runs (98 atoms): 305 to 619 s each on 16 vCPUs (AMD EPYC, Intel Xeon).", "melt and quench of the film with PET-MAD, 16 runs (119 atoms): 1,715 to 2,528 s each on 4 vCPUs (AMD EPYC).", "relaxation of the sheet on the film with PET-MAD and D3, 16 runs (155 atoms): 353 to 693 s each on 4 vCPUs (AMD EPYC).", "r²SCAN+rVV10 relaxation of the stack in our DFT code, 15 runs (155 atoms): 92 to 484 s each on 16 vCPUs (AMD EPYC, Intel Xeon).", "r²SCAN+rVV10 relaxation of the stack in our DFT code, with no result as it stopped with an error, 2 runs: 396 to 508 s each on 16 vCPUs (AMD EPYC)."]}